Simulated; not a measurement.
{"formula": "C10H13N3O7", "space_group": "P2_1", "property": "electric field gradients and quadrupole couplings", "method": {"name": "r²SCAN+rVV10", "program": "dft", "known_error": "In our tests on 74 crystals, 83 quadrupole couplings of various elements lay typically 10% from the measured ones, and within 25% four times in five, though small ones can be far off."}, "notes": ["The gradients are for atoms at rest. Vzz is the tensor's principal value of largest size. A coupling is the size of eQVzz/h, for the isotope's tabulated quadrupole moment Q (Stone, IAEA, INDC(NDS)-0833, 2021). A site's number counts its element's sites in the structure's order.", "Our tests had no ²H, and no ¹⁴N in a molecule. Where water or a CH₃, NH₃ or NH₄ group turns, a measured coupling is an average, and can be far smaller.", "The remaining notes are on the crystal's structure and ground state.", "In a crystal of molecules, the gap in r²SCAN+rVV10 was typically 35 to 45% narrower than by G₀W₀ in our tests."], "caution": "Some of these results are doubtful; see the notes after them.", "values": {"sites": {"C1": {"Vzz_1e21_V_per_m2": 3.42, "asymmetry": 0.3}, "C2": {"Vzz_1e21_V_per_m2": 3.39, "asymmetry": 0.22}, "C3": {"Vzz_1e21_V_per_m2": 2.81, "asymmetry": 0.04}, "C4": {"Vzz_1e21_V_per_m2": 3.07, "asymmetry": 0.52}, "C5": {"Vzz_1e21_V_per_m2": -1.18, "asymmetry": 0.94}, "C6": {"Vzz_1e21_V_per_m2": 3.44, "asymmetry": 0.91}, "C7": {"Vzz_1e21_V_per_m2": 2.86, "asymmetry": 0.06}, "C8": {"Vzz_1e21_V_per_m2": -2.98, "asymmetry": 0.79}, "C9": {"Vzz_1e21_V_per_m2": 5.36, "asymmetry": 0.09}, "C10": {"Vzz_1e21_V_per_m2": 3.34, "asymmetry": 0.27}, "H1": {"Vzz_1e21_V_per_m2": 3.12, "asymmetry": 0.03, "isotope": "2H", "quadrupole_coupling_size_MHz": 0.215, "highest_NQR_line_MHz": 0.163}, "H2": {"Vzz_1e21_V_per_m2": 2.87, "asymmetry": 0.04, "isotope": "2H", "quadrupole_coupling_size_MHz": 0.199, "highest_NQR_line_MHz": 0.151}, "H3": {"Vzz_1e21_V_per_m2": 2.61, "asymmetry": 0.04, "isotope": "2H", "quadrupole_coupling_size_MHz": 0.18, "highest_NQR_line_MHz": 0.137}, "H4": {"Vzz_1e21_V_per_m2": 2.22, "asymmetry": 0.06, "isotope": "2H", "quadrupole_coupling_size_MHz": 0.154, "highest_NQR_line_MHz": 0.118}, "H5": {"Vzz_1e21_V_per_m2": 2.61, "asymmetry": 0.04, "isotope": "2H", "quadrupole_coupling_size_MHz": 0.18, "highest_NQR_line_MHz": 0.137}, "H6": {"Vzz_1e21_V_per_m2": 2.76, "asymmetry": 0.11, "isotope": "2H", "quadrupole_coupling_size_MHz": 0.191, "highest_NQR_line_MHz": 0.148}, "H7": {"Vzz_1e21_V_per_m2": 2.81, "asymmetry": 0.07, "isotope": "2H", "quadrupole_coupling_size_MHz": 0.194, "highest_NQR_line_MHz": 0.149}, "H8": {"Vzz_1e21_V_per_m2": 2.69, "asymmetry": 0.06, "isotope": "2H", "quadrupole_coupling_size_MHz": 0.186, "highest_NQR_line_MHz": 0.142}, "H9": {"Vzz_1e21_V_per_m2": 2.68, "asymmetry": 0.03, "isotope": "2H", "quadrupole_coupling_size_MHz": 0.185, "highest_NQR_line_MHz": 0.14}, "H10": {"Vzz_1e21_V_per_m2": 2.74, "asymmetry": 0.06, "isotope": "2H", "quadrupole_coupling_size_MHz": 0.19, "highest_NQR_line_MHz": 0.145}, "H11": {"Vzz_1e21_V_per_m2": 2.72, "asymmetry": 0.1, "isotope": "2H", "quadrupole_coupling_size_MHz": 0.188, "highest_NQR_line_MHz": 0.146}, "H12": {"Vzz_1e21_V_per_m2": 2.76, "asymmetry": 0.1, "isotope": "2H", "quadrupole_coupling_size_MHz": 0.191, "highest_NQR_line_MHz": 0.148}, "H13": {"Vzz_1e21_V_per_m2": 2.8, "asymmetry": 0.04, "isotope": "2H", "quadrupole_coupling_size_MHz": 0.194, "highest_NQR_line_MHz": 0.147}, "O1": {"Vzz_1e21_V_per_m2": -14.6, "asymmetry": 0.01, "isotope": "17O", "quadrupole_coupling_size_MHz": 9.06, "highest_NQR_line_MHz": 2.72}, "O2": {"Vzz_1e21_V_per_m2": -22.3, "asymmetry": 0.67, "isotope": "17O", "quadrupole_coupling_size_MHz": 13.8, "highest_NQR_line_MHz": 3.86}, "O3": {"Vzz_1e21_V_per_m2": 15.3, "asymmetry": 0.33, "isotope": "17O", "quadrupole_coupling_size_MHz": 9.49, "highest_NQR_line_MHz": 2.79}, "O4": {"Vzz_1e21_V_per_m2": 21.1, "asymmetry": 0.93, "isotope": "17O", "quadrupole_coupling_size_MHz": 13.1, "highest_NQR_line_MHz": 3.49}, "O5": {"Vzz_1e21_V_per_m2": 21.3, "asymmetry": 0.81, "isotope": "17O", "quadrupole_coupling_size_MHz": 13.2, "highest_NQR_line_MHz": 3.6}, "O6": {"Vzz_1e21_V_per_m2": 21.9, "asymmetry": 0.7, "isotope": "17O", "quadrupole_coupling_size_MHz": 13.5, "highest_NQR_line_MHz": 3.76}, "O7": {"Vzz_1e21_V_per_m2": -22.2, "asymmetry": 0.69, "isotope": "17O", "quadrupole_coupling_size_MHz": 13.7, "highest_NQR_line_MHz": 3.82}, "N1": {"Vzz_1e21_V_per_m2": 2.84, "asymmetry": 0.44, "Vzz_axis": "towards a neighbouring C", "isotope": "14N", "quadrupole_coupling_size_MHz": 1.4, "highest_NQR_line_MHz": 1.21}, "N2": {"Vzz_1e21_V_per_m2": -2.54, "asymmetry": 0.05, "Vzz_axis": "at 62° to its shortest bond (to O)", "isotope": "14N", "quadrupole_coupling_size_MHz": 1.25, "highest_NQR_line_MHz": 0.955}, "N3": {"Vzz_1e21_V_per_m2": 0.29, "asymmetry": 0.41, "Vzz_axis": "towards a neighbouring O", "isotope": "14N", "quadrupole_coupling_size_MHz": 0.145, "highest_NQR_line_MHz": 0.124}}}, "structure": {"cell": {"a": 5.351, "b": 8.046, "c": 14.919, "beta": 96.64}, "sites": [["C", "2a", 0.0026, 0.0152, 0.1944], ["C", "2a", 0.0162, 0.938, 0.0385], ["C", "2a", 0.0965, 0.4286, 0.8826], ["C", "2a", 0.0755, 0.9234, 0.3557], ["C", "2a", 0.1122, 0.5, 0.7188], ["C", "2a", 0.1062, 0.7378, 0.3451], ["C", "2a", 0.2161, 0.1147, 0.1911], ["C", "2a", 0.2294, 0.0359, 0.0377], ["C", "2a", 0.2548, 0.5306, 0.2533], ["C", "2a", 0.3312, 0.1258, 0.1129], ["H", "2a", -0.0041, 0.5792, 0.54], ["H", "2a", 0.0566, 0.371, 1.0218], ["H", "2a", 0.1172, 0.8954, 0.4956], ["H", "2a", 0.1835, 0.4105, 0.5482], ["H", "2a", 0.1611, 0.6235, 0.6954], ["H", "2a", 0.0847, 0.4618, 0.2624], ["H", "2a", 0.2631, 0.3527, 0.8803], ["H", "2a", 0.2579, 0.9818, 0.3541], ["H", "2a", 0.2855, 0.4267, 0.7283], ["H", "2a", 0.2932, 0.1824, 0.2509], ["H", "2a", 0.4133, 0.4825, 0.2984], ["H", "2a", 0.2961, 0.5275, 0.1838], ["H", "2a", 0.4966, 0.2019, 0.1095], ["O", "2a", 0.032, 0.6354, 0.3953], ["O", "2a", 0.2676, 0.9588, 0.8908], ["O", "2a", 0.2203, 0.7047, 0.2729], ["O", "2a", 0.2608, 0.2517, 0.4112], ["O", "2a", 0.3334, 0.7791, 0.5821], ["O", "2a", 0.4753, 0.3478, 0.5327], ["O", "2a", 0.471, 0.6414, 0.046], ["N", "2a", -0.0022, 0.9547, 0.4459], ["N", "2a", 0.3498, 0.0456, 0.9554], ["N", "2a", 0.4659, 0.2915, 0.4531]], "relaxed_in": "r²SCAN+rVV10", "starting_structure": "a measured one from the Crystallography Open Database"}, "ground_state": {"method": "r²SCAN+rVV10", "program": "dft", "energy_above_hull_meV_per_atom": 411, "magnetic_order": "none"}, "notes_on_the_results": {"notes": ["By Löwdin's projections, N1's p orbital along the axis of Vzz holds 1.25 electrons, and the two across it 1.42 each on average; N2's p orbital along the axis of Vzz holds 1.13 electrons, and the two across it 1.06 each on average; N3's p orbital along the axis of Vzz holds 0.98 electrons, and the two across it 1.07 each on average. These counts move charge from anions to cations, so they compare only between sites with like neighbours, and to about 0.03 electron. In our tests an imbalance of under 0.2 electron followed the gradient poorly.", "Where the asymmetry is near 1, Vzz's sign and axis say little.", "The remaining notes are on the crystal's structure and ground state.", "Its volume ends 8% smaller than in the measured structure from which it began. The calculation leaves out thermal and zero-point expansion."]}, "run_times": {"this_property": ["r²SCAN+rVV10 single point with electric field gradients (66 atoms, 60 k-points): 29 s on 16 vCPUs (AMD EPYC).", "r²SCAN+rVV10 single point (66 atoms, 60 k-points): 58 s on 16 vCPUs (AMD EPYC).", "Together these used 23 vCPU-minutes."]}}